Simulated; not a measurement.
{"formula": "AcGaSe2", "space_group": "P2_1/m", "property": "Bader charges", "method": {"name": "r²SCAN+rVV10, with Bader's analysis of the density", "program": "our DFT code", "known_error": "In our tests on over 100 crystals, our DFT code's and VASP's mean charges of an element differed by 0.01 e in the median, and by about 0.3 e at most, in perchlorates, where our DFT code's match a calculation with all the electrons."}, "notes": ["Sites are numbered by element in the order of the structure's list, and are given only where an element's atoms differ by 0.05 e or more.", "A Bader charge is not an oxidation state: in a salt it's usually smaller, and in an alloy it also counts how the atoms share the space.", "Our own script averages the atoms' charges, and gives any maximum of the density on a bond between two like atoms of a non-metal or metalloid to those atoms.", "The values leave out spin–orbit coupling.", "The remaining notes are on the crystal's structure and ground state.", "The gap in r²SCAN+rVV10 is typically 20 to 30% too narrow, by our tests."], "structure": {"cell": {"a": 6.065, "b": 4.473, "c": 8.381, "beta": 110.16}, "sites": [["Ga", "2e", 0.2091, 0.25, 0.1852], ["Ac", "2e", 0.3507, 0.25, 0.7053], ["Se", "2e", 0.7752, 0.25, 0.0696], ["Se", "2e", 0.7923, 0.25, 0.5797]], "relaxed_in": "r²SCAN+rVV10", "starting_structure": "a calculated one from the Alexandria database"}, "values": {"mean_charges_e": {"Ga": 0.41, "Ac": 1.96, "Se": -1.18}, "charges_of_unlike_sites_e": {"Se1": -1.13, "Se2": -1.24}, "mean_basin_volumes_Å3": {"Ga": 19.8, "Ac": 24.4, "Se": 31.3}}, "ground_state": {"method": "r²SCAN+rVV10", "program": "our DFT code", "energy_above_hull_meV_per_atom": 57, "magnetic_order": "none"}, "run_times": {"this_property": ["Our DFT code, r²SCAN+rVV10 single point with Bader charges (8 atoms, 200 k-points): 39 s on 4 vCPUs (Intel Xeon)."]}}